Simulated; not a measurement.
{"formula": "La2PdGa8", "space_group": "P4/mmm", "property": "Bader charges", "method": {"name": "r²SCAN, with Bader's analysis of the density", "program": "our DFT code", "known_error": "In our tests on over 100 crystals, our DFT code's and VASP's mean charges of an element differed by 0.01 e in the median, and by about 0.3 e at most, in perchlorates, where our DFT code's match a calculation with all the electrons."}, "notes": ["Sites are numbered by element in the order of the structure's list, and are given only where an element's atoms differ by 0.05 e or more.", "A Bader charge is not an oxidation state: in a salt it's usually smaller, and in an alloy it also counts how the atoms share the space.", "Our own script averages the atoms' charges, and gives any maximum of the density on a bond between two like atoms of a non-metal or metalloid to those atoms.", "Electrons between the atoms, as in an electride, count as an atom's unless the density has a maximum there."], "values": {"mean_charges_e": {"La": 1.25, "Pd": -0.93, "Ga": -0.2}, "charges_of_unlike_sites_e": {"Ga1": -0.41, "Ga2": -0.42, "Ga3": 0.02}, "mean_basin_volumes_Å3": {"La": 21.4, "Pd": 20.0, "Ga": 20.5}}, "structure": {"cell": {"a": 4.438, "c": 11.509}, "sites": [["La", "2g", 0, 0, 0.3056], ["Pd", "1a", 0, 0, 0], ["Ga", "2e", 0, 0.5, 0.5], ["Ga", "2h", 0.5, 0.5, 0.2899], ["Ga", "4i", 0, 0.5, 0.1172]], "relaxed_in": "r²SCAN", "starting_structure": "a calculated one from the Open Quantum Materials Database"}, "ground_state": {"method": "r²SCAN", "program": "our DFT code", "energy_above_hull_meV_per_atom": 156, "magnetic_order": "none"}, "run_times": {"this_property": ["Our DFT code, r²SCAN single point with Bader charges (11 atoms, 384 k-points): 42 s on 4 vCPUs (Intel Xeon)."]}}